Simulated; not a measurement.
{"formula": "DyCuW2O8", "space_group": "P-1", "property": "electric field gradients and quadrupole couplings", "method": {"name": "r²SCAN", "program": "our DFT code", "known_error": "In our tests on 74 crystals, 83 quadrupole couplings of various elements lay typically 10% from the measured ones, and within 25% four times in five, though small ones can be far off."}, "notes": ["The gradients are for atoms at rest. Vzz is the tensor's principal value of largest size. A coupling is the size of eQVzz/h, for the isotope's tabulated quadrupole moment Q (Stone, IAEA, INDC(NDS)-0833, 2021). A site's number counts its element's sites in the structure's order.", "Spin–orbit coupling is left out, which can move the gradients at and beside W. In our tests it moved some heavy elements' by next to nothing, and Bi's in Bi₂Se₃ by over half.", "We haven't compared a gradient at W with measurement, so the known error doesn't cover it.", "Any hyperfine field from the 4f moments of Dy is left out.", "The remaining notes are on the crystal's structure and ground state.", "Dy is calculated as trivalent, with its 4f electrons held in the core, so their moment and levels are left out. Its PAW file is pslibrary's, regenerated with an added f projector that was set by agreement with VASP.", "r²SCAN binds monovalent Cu in oxides too weakly against divalent Cu and the metal, by about 0.1 eV for each Cu atom in our test against measurement. So it makes Cu₂O unstable against CuO and Cu, though the real one is stable.", "r²SCAN puts Cu's and Ag's filled d levels too high, so such a compound's gap is typically 0.8 to 1.5 eV too narrow, and can close.", "The ground state's values with spin–orbit coupling are our DFT code's without it, plus the changes that VASP finds in r²SCAN, since our DFT code can't add it with our PAW files that hold 4f electrons in the core."], "caution": "Some of these results are doubtful; see the notes after them.", "values": {"sites": {"Dy": {"Vzz_1e21_V_per_m2": null}, "Cu": {"Vzz_1e21_V_per_m2": -8.65, "asymmetry": 0.39, "Vzz_axis": "towards a neighbouring O", "isotope": "63Cu", "quadrupole_coupling_size_MHz": 46.0, "highest_NQR_line_MHz": 23.6}, "W": {"Vzz_1e21_V_per_m2": 20.4, "asymmetry": 0.77}, "O1": {"Vzz_1e21_V_per_m2": 0.91, "asymmetry": 0.97, "isotope": "17O", "quadrupole_coupling_size_MHz": 0.564, "highest_NQR_line_MHz": 0.15}, "O2": {"Vzz_1e21_V_per_m2": 2.79, "asymmetry": 0.69, "isotope": "17O", "quadrupole_coupling_size_MHz": 1.73, "highest_NQR_line_MHz": 0.48}, "O3": {"Vzz_1e21_V_per_m2": 4.05, "asymmetry": 0.76, "isotope": "17O", "quadrupole_coupling_size_MHz": 2.51, "highest_NQR_line_MHz": 0.691}, "O4": {"Vzz_1e21_V_per_m2": -1.61, "asymmetry": 0.57, "isotope": "17O", "quadrupole_coupling_size_MHz": 0.998, "highest_NQR_line_MHz": 0.284}}}, "structure": {"cell": {"a": 5, "b": 6.012, "c": 6.029, "alpha": 109.62, "beta": 91.91, "gamma": 113.22}, "sites": [["Dy", "1a", 0, 0, 0], ["Cu", "1f", 0.5, 0, 0.5], ["W", "2i", 0.2436, 0.4797, 0.6715], ["O", "2i", 0.0061, 0.2544, 0.7868], ["O", "2i", 0.0327, 0.6936, 0.6687], ["O", "2i", 0.4563, 0.2954, 0.5238], ["O", "2i", 0.4907, 0.2661, 0.0711]], "relaxed_in": "r²SCAN", "starting_structure": "a calculated one from the Materials Project"}, "ground_state": {"method": "r²SCAN", "program": "our DFT code", "energy_above_hull_meV_per_atom": 27, "magnetic_order_without_4f_moments": "none"}, "notes_on_the_results": {"notes": ["In 10²¹ V/m², Vzz comes out as +15.3 (asymmetry 0.73) at Dy. That isn't given as a value, since the 4f electrons are frozen as a round shell, which leaves out their own gradient.", "By Löwdin's projections, Cu's d orbitals hold 9.69 electrons, and dxy + dx²−y² − (dxz + dyz)/2 − dz² is +0.24, with z along the axis of Vzz. These counts move charge from anions to cations, so they compare only between sites with like neighbours, and to about 0.03 electron. A positive imbalance makes Vzz more positive, but uneven p orbitals, which aren't counted, often outweigh it.", "Where the asymmetry is near 1, Vzz's sign and axis say little."]}, "run_times": {"this_property": ["Our DFT code, r²SCAN single point with electric field gradients (12 atoms, 252 k-points): 11 s on 16 vCPUs (AMD EPYC).", "Our DFT code, r²SCAN single point (12 atoms, 252 k-points): 13 s on 16 vCPUs (AMD EPYC).", "Together these used 6.4 vCPU-minutes."]}}